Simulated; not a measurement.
{"formula": "Cu4ZnFeGe2S8", "space_group": "Amm2", "property": "altermagnetism and spin splitting", "method": {"name": "r²SCAN", "program": "dft", "known_error": "Its classing of a given order agreed with a second analysis for all 137 antiferromagnets in our tests, so it is as sure as the calculated order and structure."}, "notes": ["These values belong to the calculated collinear order, which may well not be the real one, and another order would have others.", "In the calculated order, spins are opposed in half of the Fe–Fe pairs at 6.46 Å and in all at 7.49 Å. The real crystal's pattern can be another.", "The remaining notes are on the crystal's structure and ground state.", "r²SCAN can choose the wrong magnetic order, or give one to a crystal that really has none."], "caution": "The crystal's structure or ground state is in some doubt; see the notes after the results.", "structure": {"cell": {"a": 7.487, "b": 7.488, "c": 10.534}, "sites": [["Cu", "8f", 0.2512, 0.2492, 0], ["Zn", "2a", 0, 0, 0.2499], ["Fe", "2b", 0.5, 0, 0.7504], ["Ge", "2a", 0, 0, 0.7513], ["Ge", "2b", 0.5, 0, 0.2488], ["S", "4c", 0.2459, 0, 0.8761], ["S", "4c", 0.258, 0, 0.3769], ["S", "4d", 0, 0.2422, 0.6224], ["S", "4e", 0.5, 0.2457, 0.1248]], "relaxed_in": "r²SCAN", "starting_structure": "a calculated one from the Materials Project"}, "values": {"is_altermagnet": false, "largest_spin_moment_within_a_sphere_μB": 3.2}, "ground_state": {"method": "r²SCAN", "program": "dft", "energy_above_hull_meV_per_atom": 2, "magnetic_order": "antiferromagnetic"}, "notes_on_the_results": {"notes": ["It isn't an altermagnet, since a translation takes one spin's atoms to the other's, which makes the two spins' bands the same at every k-point. None of the orders that were searched is one.", "The remaining notes are on the crystal's structure and ground state.", "Without a U, the gap in r²SCAN of a compound with moments on an open d shell can be several times too narrow."]}}